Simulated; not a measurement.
{"formula": "Tl3Y2PuSe6", "space_group": "C2/m", "property": "electric field gradients and quadrupole couplings", "method": {"name": "r²SCAN+rVV10", "program": "dft", "known_error": "In our tests on 74 crystals, none a known magnet or with a U, 83 quadrupole couplings lay typically 10% from the measured ones, but small ones can be far off, and in four salts with nearly degenerate d orbitals Fe's Mössbauer splittings were mostly 1.6 to 3 times too large."}, "notes": ["The gradients are for atoms at rest. Vzz is the tensor's principal value of largest size. A site's number counts its element's sites in the structure's order.", "Spin–orbit coupling is left out, which can move the gradients at and beside Tl and Pu. In our tests it moved some heavy elements' by next to nothing, and Bi's in Bi₂Se₃ by over half.", "We haven't compared a gradient at Tl1 and Tl2 with measurement, so the known error doesn't cover it.", "The gradients are those of the magnetic state, whose order, uneven filling of the orbitals or slight distortion can give a site a gradient or an asymmetry that the structure's symmetry forbids. Where it makes a site's atoms differ, the largest is given.", "The remaining notes are on the crystal's structure and ground state.", "A partly filled 5f shell has several states in r²SCAN, and a calculation can end in one that is up to 0.1 eV per atom above the lowest, with another gap and another ranking of the magnetic orders.", "r²SCAN puts the filled 5f levels of plutonium too high and the empty ones too low, so the real gap may be much wider than r²SCAN's.", "r²SCAN+rVV10 can choose the wrong magnetic order, or give one to a crystal that really has none."], "caution": "Some of these results are doubtful; see the notes after them.", "values": {"sites": {"Tl1": {"Vzz_1e21_V_per_m2": -6.1, "asymmetry": 0.19}, "Tl2": {"Vzz_1e21_V_per_m2": -5.67, "asymmetry": 0.1}, "Y": {"Vzz_1e21_V_per_m2": 0.93, "asymmetry": 0.07}, "Pu": {"Vzz_1e21_V_per_m2": null}, "Se1": {"Vzz_1e21_V_per_m2": 3.1, "asymmetry": 0.81, "Vzz_axis": "at 55° to its shortest bond (to Y)"}, "Se2": {"Vzz_1e21_V_per_m2": 3.08, "asymmetry": 0.32, "Vzz_axis": "at 57° to its shortest bond (to Y)"}}}, "structure": {"cell": {"a": 7.257, "b": 12.516, "c": 8.029, "beta": 107.43}, "sites": [["Tl", "2a", 0, 0, 0], ["Tl", "4g", 0, 0.3342, 0], ["Y", "4h", 0, 0.1667, 0.5], ["Pu", "2d", 0, 0.5, 0.5], ["Se", "4i", 0.2298, 0, 0.7063], ["Se", "8j", 0.2385, 0.3309, 0.7075]], "relaxed_in": "r²SCAN+rVV10", "starting_structure": "a calculated one from the Alexandria database"}, "ground_state": {"method": "r²SCAN+rVV10", "program": "dft", "energy_above_hull_meV_per_atom": 0, "magnetic_order": "ferromagnetic", "kind_of_order_is_decided_in_this_method": false}, "notes_on_the_results": {"notes": ["In 10²¹ V/m², Vzz comes out as +9.65 (asymmetry 0.59) at Pu. That isn't given as a value, since the f shell may be partly filled, and this calculation can't be relied on for which of its orbitals are filled.", "By Löwdin's projections, Se1's p orbital along the axis of Vzz holds 1.52 electrons, and the two across it 1.56 each on average; Se2's p orbital along the axis of Vzz holds 1.52 electrons, and the two across it 1.56 each on average. These counts move charge from anions to cations, so they compare only between sites with like neighbours, and to about 0.03 electron. In our tests an imbalance of under 0.2 electron followed the gradient poorly.", "Where the asymmetry is near 1, Vzz's sign and axis say little.", "The remaining notes are on the crystal's structure and ground state.", "The ground state's moments on plutonium are the spins alone, without the orbital moments that spin–orbit coupling brings. The real moments on plutonium, and their order, may be quite different, or they may vanish.", "The magnetic order is undecided, since the lowest states are too close to rank with confidence."]}, "run_times": {"this_property": ["r²SCAN+rVV10 single point with electric field gradients (12 atoms, 128 k-points, spin-polarised): 67 s on 16 vCPUs (AMD EPYC).", "r²SCAN+rVV10 single point (12 atoms, 128 k-points, spin-polarised): 2.2 min on 16 vCPUs (Intel Xeon).", "Together these used 53 vCPU-minutes."]}}